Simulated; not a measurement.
{"formula": "La2MgTiO6", "space_group": "P2_1/c", "property": "the electronic and static permittivities, Born charges and optical vibrations at Γ", "method": {"name": "the dielectric response, starting from the crystal as relaxed in HSE06", "program": "our DFT code", "run_in": "HSE06", "by_quantity": ["birefringence: HSE06, of the electrons alone, at long wavelengths; in size", "refractive index: HSE06, of the electrons alone, at long wavelengths"], "in_general": "Perturbation theory gives the electronic permittivity and, except in most magnets, the Born charges. Where it can't take the ground state's functional, another stands in. Harmonic vibrations give the ions' part. Against measurements, r²SCAN's electronic permittivity was typically 5% off (HSE06's 2%), at worst 31% high or 66% low, and the top frequency 3%. Across 120 crystals, r²SCAN's static permittivity was typically 4% off below 20, and 21% above. Our DFT code gives the electrons' response and force constants. A repeat uses VASP. Our own scripts take slopes where runs give only forces or Berry phases, impose symmetry and sum rules, find the modes, and apply Gonze and Lee's formulas.", "caveats": ["Our DFT code calculated the response to a field and the vibrations at Γ by perturbation theory in HSE06, for the relaxed crystal. The force constants come from a coarser k-mesh than usual, and are corrected by the change that r²SCAN shows between the two. The field's k-mesh was a little too coarse. So the response is corrected by two thirds of the change that r²SCAN shows from that mesh to a converged one, since HSE06's electronic permittivity changed by about that share in our tests."]}, "values": {"electronic_permittivity": 4.46, "static_permittivity": 30.4, "refractive_index": 2.113, "birefringence": 0.031, "lowest_optical_vibration_at_Γ_in_cm⁻¹": 88, "highest_vibration_at_Γ_without_the_longitudinal_shift_in_cm⁻¹": 720, "highest_vibration_at_Γ_with_the_longitudinal_shift_in_cm⁻¹": 720}, "structure": {"cell": {"a": 5.538, "b": 5.59, "c": 9.599, "beta": 125.15}, "sites": [["La", "4e", 0.2572, 0.0359, 0.7494], ["Mg", "2a", 0, 0, 0], ["Ti", "2d", 0.5, 0, 0.5], ["O", "4e", 0.1784, 0.0196, 0.2579], ["O", "4e", 0.2638, 0.7062, 0.0413], ["O", "4e", 0.3378, 0.2208, 0.0435]], "relaxed_in": "HSE06", "starting_structure": "a measured one from the Crystallography Open Database"}, "notes_on_the_results": {"notes": ["Our DFT code calculated the response to a field and the vibrations at Γ by perturbation theory in HSE06, for the relaxed crystal. The force constants come from a coarser k-mesh than usual, and are corrected by the change that r²SCAN shows between the two. The field's k-mesh was a little too coarse. So the response is corrected by two thirds of the change that r²SCAN shows from that mesh to a converged one, since HSE06's electronic permittivity changed by about that share in our tests. Uncorrected, its mean is 4.42.", "Electronic permittivity ε∞, with the ions held: 4.44 along b, and from 4.41 to 4.54 in the plane of a and c, with a mean of 4.46. Well below the gap and above the vibrations, the mean gives a refractive index of 2.113, and the birefringence is 0.031.", "Born charges in e, as means over directions: La +4.20, Mg +2.41, Ti +5.04, O1 −2.65 (principal values −3.37, −2.56 and −2.02), O2 −2.63 (principal values −3.28, −2.35 and −2.26), O3 −2.65 (principal values −3.47, −2.35 and −2.12).", "Static permittivity, with the ions free and the cell held: 31.0 along b, and from 29.1 to 31.1 in the plane of a and c, with a mean of 30.4. Of the 26.0 that the ions add to the mean, 5.83 comes from the vibration at 164 cm⁻¹ (kinetic energy 49% O, 35% La and 12% Ti), 5.41 from that at 160 cm⁻¹ (57% O and 30% La) and 5.21 from that at 171 cm⁻¹ (52% O, 32% La and 11% Ti). The lowest vibration that adds 0.1 or more is at 101 cm⁻¹ (88% La), and adds 0.31. The polar vibrations' mean frequency, weighted by what each adds and taken over inverse squares, is 189 cm⁻¹.", "Optical vibrations at Γ, without the longitudinal shift, run from 88 to 720 cm⁻¹, and number 57. The lowest one's kinetic energy is 94% La, and the highest one's 100% O. With the field that a long polar wave brings, the polar vibrations reach 691 cm⁻¹ at most, so the highest frequency is still the 720 of one that isn't polar."]}, "run_times": {"this_calculation": ["Our DFT code, HSE06 DFPT Γ-point phonons with their ground state (20 atoms, 18 k-points): 22 min on 16 vCPUs (AMD EPYC).", "Our DFT code, r²SCAN DFPT Γ-point phonons with their ground state, 2 runs (20 atoms): 2.4 min (18 k-points) and 4.0 min (36 k-points) on 16 vCPUs (AMD EPYC).", "Our DFT code, HSE06 single point (20 atoms, 12 k-points): 35 s on 16 vCPUs (AMD EPYC).", "Our DFT code, HSE06 DFPT permittivity and Born charges with their ground state (20 atoms, 12 k-points): 5.0 min on 16 vCPUs (AMD EPYC).", "Our DFT code, r²SCAN DFPT permittivity and Born charges with their ground state, 2 runs (20 atoms): 35 s (12 k-points) and 1.7 min (36 k-points, 144-point k-mesh for the field's response in a reduced basis) on 16 vCPUs (AMD EPYC).", "Together these used 9.7 vCPU-hours."]}}